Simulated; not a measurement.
{"formula": "TaZn2", "space_group": "P6_3/mmc", "property": "core-level binding energy in X-ray photoemission", "of": {"line": "Ta 4f7/2"}, "method": {"name": "HSE06 without the valence electrons' spin–orbit coupling, with a core electron lifted to the Fermi level on one atom in a supercell of 36 atoms, and the valence electrons relaxed (ΔSCF)", "program": "dft", "known_error": "In our tests without moments, this calculation in HSE06 put 15 measured lines of elements past Ti too low by 0.4 to 2.8 eV, so only differences between one element's crystals should be set against measurements."}, "notes": ["By the DFT code's own estimate, its PAW data for the atom with the hole could move these energies by up to 0.25 eV.", "The energies are the calculation's own, with no measured line to set their scale. In the supercell, the DFT code's search for a lower state of the electrons was off. Satellites, vibrations and surfaces are left out."], "structure": {"cell": {"a": 5.01, "c": 8.03}, "sites": [["Ta", "4f", "1/3", "2/3", 0.0679], ["Zn", "2a", 0, 0, 0], ["Zn", "6h", 0.8276, 0.6552, 0.25]], "relaxed_in": "r²SCAN", "starting_structure": "a calculated one from the Materials Project"}, "values": {"binding_energy_from_the_fermi_level_eV": 21.81, "counted_from": "the Fermi level"}, "ground_state": {"method": "r²SCAN", "program": "dft", "energy_above_hull_meV_per_atom": 0, "magnetic_order": "none"}, "notes_on_the_results": {"notes": ["The same calculation in plain r²SCAN gives 22.55 eV. Part of that difference is the core's own, and alike in all of the element's crystals."]}, "run_times": {"this_property": ["HSE06 single point (12 atoms, 192 k-points): 39 s on 16 vCPUs (AMD EPYC).", "HSE06 ΔSCF core-level binding energy from a ground state and a spin-polarised core-hole run (36 atoms, 4×4×4 k-mesh): 16 min on 32 vCPUs (AMD EPYC).", "r²SCAN single point (12 atoms, 192 k-points): 10 s on 4 vCPUs (AMD EPYC).", "r²SCAN ΔSCF core-level binding energy from a ground state and a spin-polarised core-hole run (36 atoms, 4×4×4 k-mesh): 87 s on 16 vCPUs (AMD EPYC).", "Together these used 9.1 vCPU-hours."]}}